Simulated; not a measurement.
{"formula": "PbTe", "space_group": "Fm-3m", "property": "point defect", "of": {"defect": "I on Te's site"}, "method": {"name": "HSE06 supercell at one k-point, with the atoms relaxed from where r²SCAN+rVV10 left them after a search in PBEsol, and corrected for its size, with r²SCAN+rVV10's changes of energy in a larger supercell of 128 atoms", "program": "VASP 6.6.1, with our DFT code for the band gap and the permittivities, and pydefect 0.10.1 for the correction", "known_error": "Twenty donors' levels were 0.13 eV from measured ones on average, but the eight deeper than 0.1 eV were 0.3 off and the worst 1.2; those tests had no larger supercell and no relaxation in the hybrid."}, "notes": ["Charges from +1 to −1 were calculated, in a supercell of 54 atoms whose images lie 13.8 Å apart. There, at one mean-value k-point, away from Γ, VASP relaxed seven defect structures with PBEsol, and then, with r²SCAN+rVV10, the best at each charge that the defect held. A relaxation stops, often at its first step in the second functional, once it is predicted to gain under 4 meV more in the first or 8 meV in the second, and that gain is counted. One that runs out of steps may have up to 50 meV left. The size correction (after Kumagai and Oba) uses a static permittivity of over 200.", "Only the nearest neighbours are listed, so longer bonds may be left out.", "A shallow level's depth isn't the hybrid's own, since the model takes its mass and permittivity from the study in r²SCAN.", "The remaining notes are on the crystal's structure and ground state.", "The ground state's two gaps alone don't show whether spin–orbit coupling has inverted the bands.", "Without spin–orbit coupling, the gap in r²SCAN+rVV10 of a compound of Pb, Bi or Po can be far wider than the real one, as it is in PbTe and Bi₂Te₃.", "With spin–orbit coupling a gap in r²SCAN+rVV10 is usually too narrow, unless the bands are inverted, so it needn't be nearer the real one than the gap without."], "caution": "Some of these results are doubtful; see the notes after them.", "structure": {"cell": {"a": 6.492}, "sites": [["Pb", "4a", 0, 0, 0], ["Te", "4b", 0.5, 0.5, 0.5]], "relaxed_in": "r²SCAN+rVV10", "starting_structure": "a measured one from the Crystallography Open Database"}, "values": {"host_band_gap_eV": 1.15, "stable_charges": [1, 0], "further_charges_may_be_stable": true, "transition_levels": [{"charges": "+1/0", "above_valence_band_eV": 1.15, "below_conduction_band_eV": 0.0, "kind": "shallow donor"}]}, "ground_state": {"method": "r²SCAN+rVV10", "program": "our DFT code", "energy_above_hull_meV_per_atom": 0, "magnetic_order": "none"}, "notes_on_the_results": {"notes": ["VASP then relaxed the perfect cell and two of the defect's structures in HSE06, on the same lattice but without dispersion forces. The perfect cell's atoms hardly moved. The valence-band top is the perfect cell's highest level, moved by r²SCAN's step from its k-point to the true top, and the gap of 1.1 eV is HSE06's by our DFT code. These values leave out spin–orbit coupling, which narrows the ground state's gap by 0.93 eV.", "With r²SCAN+rVV10, VASP also relaxed the states that are stable or nearly so in a larger supercell, of 128 atoms whose images lie 18.4 Å apart, and corrected them likewise. That changed their energies by +0.01 eV at +1. HSE06 wasn't run in that cell, and its energies at those charges are given the same changes.", "As the Fermi level rises through the gap, the defect's charge goes from +1 to 0. (+1/0) is shallow: no deeper state of its electron was found, and a hydrogen-like model with a calculated band mass of 0.19 free-electron masses binds it by under 0.01 eV. No negative state was found to be stable in the gap.", "Counting from the valence-band top, the study from r²SCAN+rVV10's energies, in the same gap, has (+1/0) shallow, under 0.01 eV from the conduction-band bottom by a hydrogen-like model.", "At a charge of +1, it has 6 Pb at 3.41 Å, where Te had 6 Pb at 3.25 Å.", "In HSE06 some of the charge is in a band at a charge of 0, so that state is left out.", "The defect's own relaxation in HSE06 gained 0.00 eV at +1.", "At a charge of −1 the extra electrons spread widely from each of the search's usual starting structures that settled in PBEsol, whose conduction band lies too low. So three distorted starting structures were relaxed again at a k-point where that band lies 0.48 eV higher. None gave a settled structure with those electrons localised in the gap. A DX centre isn't ruled out.", "These further numbers aren't settled. A state at a charge of 0 isn't counted, since some of the charge is in a band. If it is counted, then by HSE06's own states, at +1 and 0, (+1/0) lies 0.14 eV inside the conduction band. The energy of so spread an electron depends on the cell. At its one k-point, the perfect crystal's lowest empty level lies 0.28 eV above the conduction-band bottom, and the electron gains up to 0.07 eV by exchange with itself."]}, "run_times": {"this_property": ["Our DFT code, r²SCAN single point, 2 runs (2 atoms): 3 s (8×8×8 k-mesh) and 6 s (5×5×5 k-mesh) on 4 vCPUs (Intel Xeon).", "Our DFT code, r²SCAN single point with band energies, 3 runs (2 atoms): from 3 s (5×5×5 k-mesh, bands at 47 k-points) to 5 s (5×5×5 k-mesh, bands at 13 k-points) on 4 vCPUs, summing to 12 s.", "Our DFT code, HSE06 single point with band energies (2 atoms, 6×6×6 k-mesh, bands at 1 k-point): 8 s on 16 vCPUs (AMD EPYC).", "Our DFT code, r²SCAN DFPT Γ-point phonons, permittivity and Born charges with their ground state (2 atoms, 7×7×7 k-mesh, 11×11×11 k-mesh for the density and further k-points of its own for the field's response): 38 s on 4 vCPUs (AMD EPYC).", "Our DFT code, r²SCAN DFPT Γ-point phonons with their ground state (2 atoms, 11×11×11 k-mesh): 12 s on 4 vCPUs (AMD EPYC).", "pydefect, finite-size charge corrections, 8 runs: 2 s each on 4 vCPUs, summing to 16 s.", "Its runs, timed or not, include those on the perfect crystal, and the semilocal search for the defect's structures."]}}